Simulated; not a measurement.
{"formula": "Bi2CuHfS5", "space_group": "Cmc2_1", "property": "relaxed structure and formation energy", "method": {"name": "r²SCAN+rVV10", "program": "dft", "known_error": "On layered crystals in our tests, it missed measured formation enthalpies by 0.08 eV per atom and volumes by 1.9% on average. Its competing phases and elements may have used any of our builds. Put on one zero, their energies agreed within 0.13 meV per atom in nine of ten, but about one magnetic run in fifty ended in another state."}, "notes": ["The values with spin–orbit coupling rest on a further run, with no atom moved. All the others leave it out. In our tests on four compounds of Pb, formation energies lay 0.12 eV per atom below measured enthalpies on average without the coupling, and 0.03 below with it.", "The hull is built from a list of measured and predicted phases of these elements, in the same method. Most of those were relaxed by a learned potential and then loosely by DFT, which in a few left the potential's cell as it was.", "In our tests the cohesive energies of 22 transition metals missed by 0.4 eV per atom on average, and a compound carries its elements' errors in proportion.", "Without spin–orbit coupling, which lowers free atoms of Tl, Pb, Bi and Po, the cohesive energy is too high.", "The states at the Fermi level are averaged over about 0.1 eV.", "A label such as Bi1 counts that element's sites, in the structure's order.", "Our list of phases has no other structure of this formula, so none was compared."], "structure": {"cell": {"a": 3.668, "b": 16.485, "c": 12.799}, "sites": [["Bi", "4a", 0, 0.1116, 0], ["Bi", "4a", 0, 0.1221, 0.3383], ["Cu", "4a", 0, 0.4369, 0.2116], ["Hf", "4a", 0, 0.1891, 0.6345], ["S", "4a", 0, 0.0425, 0.6075], ["S", "4a", 0, 0.2808, 0.9952], ["S", "4a", 0, 0.3055, 0.2697], ["S", "4a", 0, 0.3533, 0.6537], ["S", "4a", 0, 0.4927, 0.8646]], "relaxed_in": "r²SCAN+rVV10", "before_relaxation": {"source": "a calculated one from the Alexandria database", "space_group": "Cmc2_1", "cell": {"a": 3.697, "b": 16.634, "c": 13.059}, "sites": [["Bi", "4a", 0, 0.11, 0], ["Bi", "4a", 0, 0.1208, 0.3357], ["Cu", "4a", 0, 0.4341, 0.206], ["Hf", "4a", 0, 0.1908, 0.6278], ["S", "4a", 0, 0.0448, 0.6025], ["S", "4a", 0, 0.2788, 0.9903], ["S", "4a", 0, 0.3021, 0.2596], ["S", "4a", 0, 0.3542, 0.6502], ["S", "4a", 0, 0.4952, 0.8575]]}}, "values": {"formation_energy_eV_per_atom": -0.783, "energy_above_hull_meV_per_atom": 73, "cohesive_energy_eV_per_atom": 4.26, "band_gap_eV": 0.0, "states_at_fermi_level_per_eV_per_atom": 0.2, "unenhanced_sommerfeld_coefficient_mJ_per_K2_per_mol_of_atoms": 0.46, "density_g_per_cm3": 7.04, "volume_Å3_per_atom": 21.49, "magnetic_order": "none", "formation_energy_with_spin_orbit_eV_per_atom": -0.757, "band_gap_with_spin_orbit_eV": 0.0, "states_at_fermi_level_with_spin_orbit_per_eV_per_atom": 0.2, "dimensions_of_bonding": 2, "is_polar": true, "nearest_neighbours_Å": {"Cu–S": 2.27, "Hf–S": 2.44, "Bi–S": 2.66}, "neighbours": {"Bi1": "6 S at 2.75 to 3.19 Å [2 more S at 3.73 Å]", "Bi2": "7 S (2 at 2.66 and 5 at 3.02 to 3.16 Å, the nearest two 87° apart) [1 more S at 3.69 Å]", "Cu": "4 S (1 at 2.27 and 3 at 2.29 Å) and 2 Hf at 2.94 Å [CuS₄ tetrahedron, angles 102 to 115°]", "Hf": "6 S at 2.44 to 2.72 Å and 2 Cu at 2.94 Å [HfS₆ octahedron, uneven bonds, angles 83 to 98°]", "S1": "2 Cu at 2.29 Å, 1 Hf at 2.44 Å and 1 Bi at 2.89 Å", "S2": "2 Hf at 2.60 Å and 3 Bi (1 at 2.79 and 2 at 3.16 Å)", "S3": "1 Cu at 2.29 Å, 2 Hf at 2.52 Å and 1 Bi at 3.15 Å", "S4": "1 Hf at 2.72 Å and 4 Bi (2 at 2.75 and 2 at 3.02 Å)", "S5": "1 Cu at 2.27 Å and 4 Bi (2 at 2.66 and 2 at 3.19 Å)"}, "shortest_distances_of_other_pairs_Å": {"Bi–Bi": 3.67, "Cu–Cu": 3.67, "Hf–Hf": 3.67, "Bi–Cu": 3.91, "Bi–Hf": 3.95}, "lowest_mixture_of_other_formulas": [{"formula": "Bi2S3", "space_group": "Pnma", "share_of_atoms": 0.503, "formation_energy_eV_per_atom": -0.454, "structure_is_from": "the Materials Project"}, {"formula": "Cu4Hf7S16", "space_group": "R3m", "share_of_atoms": 0.429, "formation_energy_eV_per_atom": -1.466, "structure_is_by_analogy": true}, {"formula": "Cu", "share_of_atoms": 0.048}, {"formula": "Bi", "share_of_atoms": 0.021}], "energy_above_that_mixture_meV_per_atom": 73}, "notes_on_the_results": {"notes": ["DFT reaches this structure both by itself and after a learned potential has taken the relaxation's first steps. No distortion of lower symmetry was looked for, except any that an order of spins or orbitals brings, so the crystal may be unstable against one.", "Through its 6 S, Bi1 shares edges with 4 Bi and 2 Hf, and corners with 6 Bi (Bi–S–Bi 121 to 159°), 4 Cu and 1 Hf. Through its 7 S, Bi2 shares faces with 2 Bi, edges with 2 Bi and 3 Hf, and corners with 6 Bi, 3 Cu and 2 Hf. Through its 4 S, Cu shares edges with 2 Hf, and corners with 7 Bi and 2 Cu (Cu–S–Cu 106°). Through its 6 S, Hf shares edges with 5 Bi, 2 Cu and 2 Hf, and corners with 3 Bi.", "The strongest bonds, judged by their lengths, form layers, and the shortest contact between those is Bi–S at 3.16 Å. The longer bonds between the layers would make it count as three-dimensional if all were about 0.1 Å shorter, so calling it layered says little about how firmly the layers hold.", "The formation energy is relative to rhombohedral Bi, fcc Cu, hcp Hf and orthorhombic S₈.", "No lower state came from starting with parallel spins.", "Its electrons could fill whole bands, but these overlap the next by at least 1.17 eV."]}, "run_times": {"relaxation_and_ground_state": ["The learned potential PET-MAD, first guess at the structure, which DFT may not use (18 atoms): 13 s on 4 vCPUs (AMD EPYC).", "r²SCAN+rVV10 single point, 4 runs (18 atoms): from 20 s (120 k-points, light settings) to 47 s (120 k-points, spin-polarised, light settings) on 16 vCPUs (Intel Xeon), summing to 2.0 min.", "r²SCAN+rVV10 single point (18 atoms, 24 k-points, spin-polarised): 75 s on 4 vCPUs (Intel Xeon).", "r²SCAN+rVV10 relaxation, 4 runs (18 atoms): from 33 s (81 k-points, 6 steps) to 70 s (240 k-points, 6 steps) on 16 vCPUs (Intel Xeon), summing to 3.6 min.", "r²SCAN+rVV10 single point with band energies (18 atoms, 144 k-points, bands at 133 k-points): 18 s on 16 vCPUs (AMD EPYC).", "r²SCAN+rVV10 single point with density of states (18 atoms, 81 k-points, 648-point k-mesh for the density of states): 40 s on 16 vCPUs (Intel Xeon).", "r²SCAN+rVV10+SOC single point with density of states (18 atoms, 81 k-points, 648-point k-mesh for the density of states): 2.7 min on 16 vCPUs (Intel Xeon).", "Together these used 2.6 vCPU-hours."]}}